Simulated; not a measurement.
{"formula": "Dy2ZrS5", "space_group": "Pnma", "property": "surface energy and band edges", "of": {"face": "(1 0 0)", "termination": "half a plane of Zr2S2, with 2 S at 1.15 Å beneath it as cut"}, "method": {"name": "r²SCAN on a slab, with HSE06 for the band edges that are marked so", "program": "our DFT code", "known_error": "In our tests on ten faces, ionisation energies were on average 0.4 eV off in HSE06 and 0.8 in r²SCAN, and up to 1.1 and 1.7 too low (MgO), and seven faces' affinities 0.3 and 0.4 eV off on average, and up to 0.9 and 1.2; the surface energy is untested."}, "notes": ["The band edges are the crystal's own, and leave out the face's states in the gap.", "The cut leaves half of one plane on each side, and a face that ends in a whole plane can have very different values.", "The cut breaks 10.7 Zr–S (2.52 to 2.71 Å) and 7.1 Dy–S (2.87 Å) bonds per nm², for the two new faces together.", "The band edges leave out the 4f levels of Dy, which may really lie in the gap and set the ionisation energy or the affinity.", "The slab is bare and stoichiometric. A learned potential (PET-OMat) chose its cut and starting positions, from which r²SCAN relaxed it, with its middle held. A reconstruction may have been missed.", "The remaining notes are on the crystal's structure and ground state.", "Dy is calculated as trivalent, with its 4f electrons held in the core, so their moment and levels are left out. Its PAW file is pslibrary's, regenerated with an added f projector that was set by agreement with VASP.", "The gap in r²SCAN is typically 20 to 30% too narrow, by our tests."], "structure": {"cell": {"a": 11.579, "b": 7.734, "c": 7.252}, "sites": [["Dy", "8d", 0.1791, 0.0026, 0.0203], ["Zr", "4c", 0.494, 0.25, 0.0777], ["S", "4c", 0.2083, 0.25, 0.3081], ["S", "4c", 0.3182, 0.25, 0.8303], ["S", "4c", 0.4971, 0.25, 0.4496], ["S", "8d", 0.0952, 0.0368, 0.66]], "relaxed_in": "r²SCAN", "starting_structure": "a calculated one from the Materials Project", "slab": {"atoms": 64, "thickness_A": 23.2, "surface_cell": {"a": 7.25, "b": 7.73, "gamma": 90.0}}}, "values": {"surface_energy_J_per_m2": 1.04, "ionisation_energy_eV": 5.54, "electron_affinity_eV": 4.01, "ionisation_energy_hse06_eV": 5.86, "electron_affinity_hse06_eV": 3.85, "gap_at_face_eV": 1.39, "empty_surface_states_below_conduction_bottom_eV": 0.14, "tensile_surface_stress_averaged_over_directions_N_per_m": 1.3, "outer_atoms_move_out_from_slab_middle_A": {"S": -0.03, "Zr": -0.57}}, "ground_state": {"method": "r²SCAN", "program": "our DFT code", "energy_above_hull_meV_per_atom": 0, "magnetic_order_without_4f_moments": "none"}, "run_times": {"this_property": ["The learned potential PET-OMat, first guess at the structure, which DFT may not use (32 atoms): 12 s on 4 vCPUs (AMD EPYC).", "The learned potential PET-OMat, screening and relaxations of candidate slabs, 4 runs: from 1.9 min (at most 128 atoms, 1 face) to 11 min (at most 128 atoms, 13 faces) on 16 vCPUs (AMD EPYC), summing to 19 min.", "Our DFT code, r²SCAN relaxation in a fixed cell, 6 runs (cell with vacuum): from 18 s (32 atoms, 9 k-points, 5 steps) to 3.0 min (96 atoms, 6 k-points, 5 steps) on 16 vCPUs, summing to 7.2 min.", "Our DFT code, r²SCAN single point, 7 runs (cell with vacuum): from 11 s (64 atoms, 9 k-points) to 40 s (96 atoms, 6 k-points) on 16 vCPUs (AMD EPYC), summing to 2.6 min.", "Our DFT code, r²SCAN single point, 5 runs (32 atoms): from 25 s (4 k-points, cell with vacuum) to 61 s (24 k-points) on 4 vCPUs (Intel Xeon), summing to 4.1 min.", "Our DFT code, r²SCAN single point with band energies, 3 runs (cell with vacuum): from 28 s (64 atoms, 9 k-points, bands at 16 k-points) to 2.0 min (96 atoms, 6 k-points, bands at 14 k-points) on 16 vCPUs (AMD EPYC), summing to 3.6 min.", "Our DFT code, r²SCAN single point with band energies, 2 runs (32 atoms, 18 k-points, bands at 1 k-point): 45 to 46 s each on 4 vCPUs (Intel Xeon).", "Our DFT code, HSE06 single point with band energies (32 atoms, 18 k-points, bands at 2 k-points): 5.4 min on 32 vCPUs (Intel Xeon).", "Our DFT code, HSE06 single point, 3 runs (cell with vacuum): from 3.4 min (32 atoms, 4 k-points) to 28 min (64 atoms, 4 k-points) on 16 vCPUs (AMD EPYC), summing to 47 min.", "Together these used 24 vCPU-hours.", "These runs were for 3 cuts of its faces together."]}}